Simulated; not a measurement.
{"formula": "Bi2Te2Se0.267S0.733", "space_group": "R-3m", "property": "random alloy", "of": {"alloy": "Bi2Te2Se1-xSx", "x": 0.733}, "method": {"name": "r²SCAN+rVV10 on a special quasirandom cell of 75 atoms, at 0 K and without the entropy of mixing; the gap is HSE06's without spin–orbit coupling, self-consistent on one k-point, plus what a dense mesh adds in the end members, and with degenerate band edges averaged", "program": "The DFT code, and icet 4.0 for the arrangement", "known_error": "In our tests on 56 compounds of Tl, Pb or Bi, HSE06 without spin–orbit coupling missed the measured gap by 0.5 eV on average, and was usually too wide."}, "notes": ["In our tests two codes' mixing energies differed by up to 1.3 meV per atom, which here would be 0.03 eV in the interaction parameter.", "The cell holds only 4 Se atoms, so it is a rough stand-in for a random alloy, above all for the bowing.", "The distances are means over each shared site's 6 nearest atoms.", "Our list of phases has no other structure of this formula, so none was compared."], "values": {"band_gap_eV": 0.74, "band_gap_with_spin_orbit_eV": null, "gap_type": "direct", "valence_top_at": "Γ", "conduction_bottom_at": "Γ", "bowing_at_this_x_eV": 0.09, "end_members_gaps_in_this_structure_eV": {"Bi2Te2Se": 0.71, "Bi2Te2S": 0.78}, "mixing_energy_meV_per_atom": 1.5, "interaction_parameter_eV_per_shared_site": 0.039, "formation_energy_eV_per_atom": -0.34, "density_g_per_cm3": 7.41, "volume_Å3_per_atom": 32.18, "volume_above_vegards_law_percent": -0.1, "mean_nearest_neighbour_distances_Å": {"Bi–Se": 3.07, "Bi–S": 3.02}}, "structure": {"cell": {"a": 4.27, "c": 30.575}, "sites": [["Bi", "6c", 0, 0, 0.391], ["Te", "6c", 0, 0, 0.2178], [{"Se": 0.267, "S": 0.733}, "3a", 0, 0, 0]], "relaxed_in": "r²SCAN+rVV10", "starting_structure": "one between the relaxed Bi2Te2Se and Bi2Te2S, both begun in the structure of Bi2Te2Se, which is a calculated one from the Materials Project"}, "ground_state": {"method": "r²SCAN+rVV10", "program": "dft", "energy_above_hull_meV_per_atom": 2}, "notes_on_the_results": {"notes": ["The gap with spin–orbit coupling has no value, since the coupling may have inverted r²SCAN+rVV10's bands, whose gap is 0.56 eV without it. Taken as it stands, the coupling's change of −0.34 eV would give 0.40 eV.", "The structure is the supercell's average, in Bi2Te2Se's symmetry, and the atoms lie up to 0.07 Å from its sites. A learned potential took the relaxation's first steps, and DFT finished it.", "The formation energy is relative to rhombohedral Bi, trigonal Te, orthorhombic S₈ and trigonal Se."]}, "run_times": {"this_property": ["r²SCAN+rVV10 single point, 5 runs (5 atoms): from 4 s (64 k-points, spin-polarised) to 9 s (120 k-points) on 4 vCPUs (AMD EPYC), summing to 32 s.", "r²SCAN+rVV10 relaxation, 2 runs (5 atoms, 121 k-points, 7 steps): 9 to 13 s each on 4 vCPUs (AMD EPYC).", "r²SCAN+rVV10 relaxation, 3 runs: from 5 s (5 atoms, 338 k-points, 5 steps) to 2.4 min (75 atoms, 2×2×2 k-mesh, 7 steps) on 16 vCPUs (AMD EPYC), summing to 2.6 min.", "r²SCAN+rVV10 single point with band energies, 6 runs (5 atoms): from 6 s (169 k-points, bands at 3 k-points) to 12 s (147 k-points, bands at 88 k-points) on 4 vCPUs (AMD EPYC), summing to 50 s.", "r²SCAN+rVV10 single point with band energies (75 atoms, 1 k-point, bands at 1 k-point): 21 s on 16 vCPUs (AMD EPYC).", "r²SCAN+rVV10+SOC single point with band energies, 3 runs (5 atoms): from 7 s (100 k-points, bands at 9 k-points) to 13 s (15 k-points, bands at 4 k-points) on 4 vCPUs (AMD EPYC), summing to 32 s.", "r²SCAN+rVV10+SOC single point with band energies, 2 runs: 6 s (5 atoms, 100 k-points, with a search for the band edges over many further k-points) and 1.7 min (75 atoms, 1 k-point, bands at 1 k-point) on 16 vCPUs (AMD EPYC).", "The learned potential PET-MAD, first guess at the structure, which DFT may not use (5 atoms): 16 s on 4 vCPUs (AMD EPYC).", "The learned potential PET-MAD, relaxations of the shaken end members, with the choice of their supercell (75 atoms): 84 s on 4 vCPUs (AMD EPYC).", "HSE06 single point with band energies, 4 runs (5 atoms, bands at 4 k-points): from 17 s (15 k-points) to 26 s (100 k-points) on 16 vCPUs (AMD EPYC), summing to 86 s.", "icet and the learned potential PET-MAD, search for a special quasirandom structure, and its relaxation to start DFT from (75 atoms): 80 s on 4 vCPUs (AMD EPYC).", "HSE06 single point with unfolded bands (75 atoms, 1 k-point, bands at 1 k-point): 10 min on 32 vCPUs (AMD EPYC).", "Together these used 7.6 vCPU-hours.", "Of these, the runs added for a random alloy's supercell (methods run: r²SCAN+rVV10, a learned potential, HSE06, r²SCAN+rVV10+SOC) used 7.5 vCPU-hours.", "A calculation may also rest on runs that weren't added for it.", "Its runs, timed or not, include those on its pure end members."]}}